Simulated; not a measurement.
{"formula": "La2TiP2N6", "space_group": "R-3m", "property": "band gap under pressure", "method": {"name": "r²SCAN, from cells of slightly less and more volume with the shape and atoms relaxed, at 0 K", "program": "dft", "known_error": "In our tests of r²SCAN on nine mostly stiff crystals without moments, the gap's dE/d ln V was on average 1.0 eV from the measured one and its dE/dP 7 meV per GPa, though a soft crystal's error per GPa can be many times that."}, "notes": ["The remaining notes are on the crystal's structure and ground state.", "The gap in r²SCAN is typically 20 to 30% too narrow, by our tests."], "caution": "Some of these results are doubtful; see the notes after them.", "values": {"gap_slope_with_pressure_meV_per_GPa": -1.2, "gap_slope_with_log_volume_eV": 0.22, "least_direct_gap_slope_with_log_volume_eV": -1.13, "hydrostatic_bulk_modulus_GPa": 185}, "structure": {"cell": {"a": 5.511, "c": 15.891}, "sites": [["La", "6c", 0, 0, 0.2294], ["Ti", "3a", 0, 0, 0], ["P", "6c", 0, 0, 0.4345], ["N", "18h", 0.1645, 0.8355, 0.5885]], "relaxed_in": "r²SCAN", "starting_structure": "a calculated one from the Alexandria database"}, "ground_state": {"method": "r²SCAN", "program": "dft", "energy_above_hull_meV_per_atom": 80, "band_gap_eV": 1.15, "magnetic_order": "none"}, "notes_on_the_results": {"notes": ["With 2% less and more volume (steps of 0.02 in ln V), and the shape and atoms relaxed, the pressure changes by +3.87 and −3.54 GPa, which is a bulk modulus of 185 GPa. Each 1% of volume changes a by 0.27% and c by 0.47%.", "The r²SCAN gap changes by −5 meV when squeezed and by +4 meV when stretched, so dE/d ln V is 0.22 eV and dE/dP is −1.2 meV per GPa.", "The least direct gap changes by +23 meV when squeezed and by −22 meV when stretched, so its dE/d ln V is −1.13 eV and its dE/dP is 6.1 meV per GPa.", "A small strain leads to a lower energy, so the structure may be unstable, and these results are for it with its symmetry kept.", "A slope of under 1 eV in the volume is within the method's error, so even its sign is unsure."]}, "run_times": {"this_property": ["r²SCAN relaxation in a fixed cell, 5 runs (11 atoms, 320 k-points): from 6 s (1 step) to 11 s (5 steps) on 16 vCPUs, summing to 41 s.", "r²SCAN single point with band energies, 3 runs (11 atoms, bands at 39 k-points): from 8 s (4×4×4 k-mesh) to 9 s (108 k-points) on 4 vCPUs (Intel Xeon), summing to 25 s.", "Together these used 13 vCPU-minutes."]}}